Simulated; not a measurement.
{"title": "Diffusion of Be through ZrC, as an interstitial", "series": ["Be in conducting carbides, between the sites", "Guests in ZrC, between the sites"], "method": "Plane-wave PAW DFT in our DFT code, in a neutral periodic cell of the ideal crystal, of fixed size, at 0 K, with no zero-point energy or spin–orbit coupling. The learned potential PET-OMat-S 1.0 proposed starting structures, and gives none of the values. r²SCAN relaxed them with quicker settings: a 2×2×2 k-mesh, a smearing of 0.2 eV, coarser grids, larger cores for a host's late metals, and plane waves that fade out around 390 eV. r²SCAN's energies are single points at those structures, on a 5×5×5 mesh (interpolated from a coarser one) with that cutoff at 390 eV and a search for lower electronic and magnetic states, and are extrapolated from a smearing of 0.1 eV to none. PBEsol, RPBE and optB86b-vdW gave single points on the coarse mesh, with spin only where r²SCAN has moments and with those structures stretched to each one's own lattice, and take r²SCAN's correction for the mesh.", "search": "The potential found 10 forms and tried 15 paths between them. r²SCAN then made 9 relaxations, screened the saddles that could matter by single points, and made 1 climbing-image elastic band, from bent starts. No saddle's vibrations were calculated. The search lets the guest push out a host atom that stays near, but adds no other defect to the ideal crystal. This is diffusion through the perfect lattice, while in a real film grain boundaries are often much faster.", "definitions": "The migration barrier is the highest saddle of the lowest path found on which the guest can travel without end, over the defect's lowest form. The highest saddle over the guest's own element is the solution energy plus the barrier. The guest comes from hexagonal close-packed Be. The host's formation energy takes its carbon from diamond. A relaxation volume is by how much the defect would swell a free crystal, and directions are on the conventional cell's three axes.", "known_errors": "Interstitials' barriers in compounds haven't been checked against measurements. In tests, a final mesh 1.6 times as dense moved 9 barriers by 0.01 eV on average (0.4% of their size, and 0.03 eV at most), and 21 vacancies' formation energies by 0.03 eV on average (1.4% of their size, and 0.13 eV at most). Cells of twice the size moved 14 barriers by 0.09 eV on average (3.0% of their size, and 0.39 eV at most), and 12 vacancies' formation energies by 0.07 eV on average (2.3% of their size, and 0.29 eV at most). VASP in our DFT code's place moved 7 barriers by 0.01 eV on average (0.3% of their size, and 0.02 eV at most), and 4 vacancies' formation energies by 0.01 eV on average (0.3% of their size, and 0.02 eV at most). The search can miss a lower path or form. Of 53 routes that a test searched again, twice as hard and with other potentials, 4 ended with a saddle or a resting form over 0.1 eV lower, and 2 with one that much higher, by up to 23% of the barrier. ", "host": {"name": "ZrC", "structure": "rock salt", "space_group": "Fm-3m (225)", "r²SCAN lattice constants, Å": [4.712, 4.712, 4.712], "r²SCAN bulk modulus, GPa": 230, "supercell": "128 sites, at least 13.33 Å from their images", "formation energy, eV per atom": {"r²SCAN": -1.06, "PBEsol": -0.93, "RPBE": -0.92, "optB86b-vdW": -0.99}, "r²SCAN mean Bader charges, e": {"Zr": 2.0, "C": -2.0}, "r²SCAN chemical potentials, in eV from the pure elements'": {"Zr-rich (where C vacancies cost nothing)": {"Zr": -0.98, "C": -1.14}, "C-rich": {"Zr": -2.13, "C": 0.0}}}, "values": {"migration barrier, eV": {"r²SCAN": 1.5, "PBEsol": 1.62, "RPBE": 1.46, "optB86b-vdW": 1.52}, "solution energy, eV": {"r²SCAN": 2.49, "PBEsol": 2.42, "RPBE": 2.42, "optB86b-vdW": 2.46}, "highest saddle over the guest's own element, eV": {"r²SCAN": 3.99, "PBEsol": 4.05, "RPBE": 3.89, "optB86b-vdW": 3.98}, "directions": "That barrier is for travel in all three dimensions.", "agreement": "r²SCAN, PBEsol, RPBE and optB86b-vdW put the migration barrier from 1.46 to 1.62 eV, a spread of 11% of r²SCAN's value."}, "rates": {"about": "Each is log₁₀ of a rate in s⁻¹, as ν exp(−E/kT) with that functional's energy. ν is 12 THz, the frequency in a sine-shaped well of the limiting hop's r²SCAN height, length and mass. That leaves out the entropy and the number of equivalent hops, which can add two or more decades, and an error of 0.1 eV is 0.75 decades at 400 °C.", "one interstitial's passages over the highest saddle": {"100 °C": {"r²SCAN": -7.1, "PBEsol": -8.8, "RPBE": -6.7, "optB86b-vdW": -7.4}, "400 °C": {"r²SCAN": 1.9, "PBEsol": 0.9, "RPBE": 2.1, "optB86b-vdW": 1.7}, "800 °C": {"r²SCAN": 6.1, "PBEsol": 5.5, "RPBE": 6.2, "optB86b-vdW": 6.0}}}, "the lowest form, in r²SCAN": {"form": "The guest lies off the sites, 2.03 Å from the nearest.", "guest's nearest atoms' distances, Å": {"C": [1.92, 1.92, 1.92, 1.93], "Zr": [2.25, 2.25, 2.25, 2.25]}, "guest's Bader charge, e": 1.56, "guest's Bader volume, Å³": 1.7, "guest's moment, μB": 0.0, "relaxation volume, Å³": 7.7, "atoms around the guest (x y z from it, Å)": "C 1.11 1.11 -1.11; C -1.11 1.11 1.11; C 1.11 -1.11 1.11; C -1.12 -1.12 -1.12; Zr 1.30 1.30 1.30; Zr -1.30 1.29 -1.30; Zr -1.30 -1.30 1.29; Zr 1.29 -1.30 -1.30"}, "the highest saddle, in r²SCAN": {"on a hop in which": "the guest moves 2.34 Å", "guest's nearest atoms' distances, Å": {"C": [1.64, 1.64], "Zr": [2.1, 2.1]}, "guest's Bader charge, e": 1.52, "guest's Bader volume, Å³": 2.0, "guest's moment, μB": 0.0, "relaxation volume, Å³": 10.8, "atoms around the guest (x y z from it, Å)": "C 1.16 -1.16 0.00; C -1.16 1.16 0.00; Zr 1.49 1.49 0.00; Zr -1.49 -1.49 0.00; Zr 1.16 -1.16 -2.32; Zr 1.16 -1.16 2.32; Zr -1.16 1.16 -2.32; Zr -1.16 1.16 2.32; C 1.21 1.21 2.34; C -1.21 -1.21 -2.34; C 1.21 1.21 -2.34; C -1.21 -1.21 2.34"}, "path": {"about": "Energies here are r²SCAN's with the quicker settings, over form A, which is the lowest with the final ones. These hops can be repeated without end, and each round advances the guest by 2.36 Å along [1 0 0] on average.", "forms": {"A": {"energy, eV": 0.0, "form": "The guest lies off the sites, 2.03 Å from the nearest."}}, "hops": [{"from": "A", "to": "A", "in which": "the guest moves 2.34 Å", "top, eV": 1.51}]}, "run_times": ["r²SCAN relaxation of the perfect supercell, in our DFT code (128 atoms): 56 s on 16 vCPUs (AMD EPYC).", "r²SCAN single points at the full cutoff, on the fine mesh with a search for lower electronic states, and on the coarse mesh, in our DFT code (128 atoms): 667 s on 16 vCPUs (AMD EPYC).", "single points in PBEsol, RPBE, optB86b-vdW, in our DFT code (128 atoms): 83 s on 8 vCPUs (AMD EPYC).", "relaxations of a reference crystal or molecule in each functional, in our DFT code, 8 runs (2 to 8 atoms): 4 to 13 s each on 8 vCPUs (AMD EPYC).", "a search for forms and paths with the learned potential PET-OMat-S 1.0, which only proposes structures (129 atoms): 354 s on 8 vCPUs (AMD EPYC).", "a stretch of the search for the lowest path, which is many r²SCAN relaxations and elastic bands, in our DFT code (129 atoms): 45 s on one H100.", "r²SCAN single points at the full cutoff, on the fine mesh with a search for lower electronic states, and on the coarse mesh, in our DFT code, 2 runs (129 atoms): 28 to 35 s each on one H100.", "single points in PBEsol, RPBE, optB86b-vdW, in our DFT code (129 atoms): 13 s on one H100."]}